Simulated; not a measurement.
{"formula": "La3FeAl3Ge2", "space_group": "P-62m", "property": "plasma frequency and Fermi velocity", "method": {"name": "r²SCAN", "program": "The DFT code and BoltzTraP2 26.3.1", "known_error": "In our tests on 28 metals, its plasma frequencies missed the measured ones by 13% in the median and were mostly too high, most of all in the magnets Fe and FeSn, at 1.7 and 2.6 times the measured."}, "notes": ["BoltzTraP2 interpolated the bands from 2032 irreducible k-points. The sums over the Fermi surface are at 300 K, without spin–orbit coupling. The plasma frequency is Drude's, unscreened. All electrons are taken to have one mean free path λ, which isn't calculated. Correlations that make electrons heavier are left out.", "These are the figures of the magnetic order that is given, and can change much with that order.", "The remaining notes are on the crystal's structure and ground state.", "r²SCAN puts the magnetic metals Cr, Fe and Co too low in energy beside many of their compounds, so one that has been made can seem unstable, most of all where that element is among its competing phases.", "r²SCAN can give a metal moments that are too large, or that the real one lacks, and can choose the wrong order."], "caution": "Some of these results are doubtful; see the notes after them.", "values": {"plasma_frequency_eV": 0.64, "rms_fermi_velocity_1e5_m_per_s": 1.46, "resistivity_times_mean_free_path_1e-16_ohm_m2": 205, "lowest_plasma_frequency_eV": 0.55, "highest_plasma_frequency_eV": 0.79, "resistivity_times_mean_free_path_along_best_axis_1e-16_ohm_m2": 135, "resistivity_times_mean_free_path_along_worst_axis_1e-16_ohm_m2": 277}, "structure": {"cell": {"a": 7.311, "c": 4.377}, "sites": [["La", "3f", 0.4056, 0, 0], ["Fe", "1a", 0, 0, 0], ["Al", "3g", 0.7821, 0, 0.5], ["Ge", "2d", "1/3", "2/3", 0.5]], "relaxed_in": "r²SCAN", "starting_structure": "a calculated one from the Alexandria database"}, "ground_state": {"method": "r²SCAN", "program": "dft", "energy_above_hull_meV_per_atom": 66, "magnetic_order": "antiferromagnetic"}, "notes_on_the_results": {"notes": ["The plasma frequency is 0.55 eV in the ab plane and 0.79 along c, with a root mean square of 0.64. On their own k-mesh, these sums have 0.16 states per eV and atom at the Fermi level.", "The resistivity times λ is 277 × 10⁻¹⁶ Ω m² in the ab plane and 135 along c, with a harmonic mean of 205.", "In this method it has few carriers, whose number rests on a slight overlap of the bands, so these figures are only rough."]}, "run_times": {"this_property": ["r²SCAN single point with band energies, 15 runs (18 atoms, 294 k-points, spin-polarised): from 31 s (bands at 32 k-points) to 2.7 min (bands at 320 k-points) on 16 vCPUs (AMD EPYC), summing to 29 min.", "BoltzTraP2, band interpolation and Boltzmann transport, 6 runs (18 atoms): from 2 s (14 bands, 32 irreducible k-points) to 40 s (16 bands, 2,032 irreducible k-points) on 4 vCPUs, summing to 60 s.", "Together these used 7.9 vCPU-hours."]}}